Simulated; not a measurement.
{"formula": "Li5Co2MnO8", "space_group": "P1", "property": "Bader charges", "method": {"name": "r²SCAN+U (U = 2.3 eV on Co and 1.7 eV on Mn), with Bader's analysis of the density", "program": "our DFT code", "known_error": "In our tests on over 100 crystals, our DFT code's and VASP's mean charges of an element differed by 0.01 e in the median, and by about 0.3 e at most, in perchlorates, where our DFT code's match a calculation with all the electrons."}, "notes": ["Sites are numbered by element in the order of the structure's list, and are given only where an element's atoms differ by 0.05 e or more.", "A Bader charge is not an oxidation state: in a salt it's usually smaller, and in an alloy it also counts how the atoms share the space.", "Our own script averages the atoms' charges, and gives any maximum of the density on a bond between two like atoms of a non-metal or metalloid to those atoms.", "The remaining notes are on the crystal's structure and ground state.", "In our tests on oxides, the gap in r²SCAN with a U missed measured ones by 0.5 eV on average, and was about as often too wide as too narrow.", "r²SCAN+U can choose the wrong magnetic order, or give one to a crystal that really has none."], "values": {"mean_charges_e": {"Li": 0.9, "Co": 1.57, "Mn": 1.98, "O": -1.2}, "charges_of_unlike_sites_e": {"Co1": 1.49, "Co2": 1.64, "O1": -1.17, "O2": -1.23, "O3": -1.23, "O4": -1.16, "O5": -1.21, "O6": -1.2, "O7": -1.18, "O8": -1.22}, "mean_basin_volumes_Å3": {"Li": 2.8, "Co": 6.9, "Mn": 6.5, "O": 11.8}}, "structure": {"cell": {"a": 4.876, "b": 4.956, "c": 5.63, "alpha": 73.25, "beta": 89.95, "gamma": 80.88}, "sites": [["Li", "1a", 0, 0, 0], ["Li", "1a", 0.0041, -0.0011, 0.5065], ["Li", "1a", 0.5185, 0.9973, 0.744], ["Li", "1a", 0.5196, 0.9854, 0.2629], ["Li", "1a", 0.7606, 0.4951, 0.625], ["Co", "1a", 0.2601, 0.4943, 0.3794], ["Co", "1a", 0.7601, 0.495, 0.1319], ["Mn", "1a", 0.2605, 0.4956, 0.871], ["O", "1a", 0.1257, 0.2748, 0.183], ["O", "1a", 0.1557, 0.2656, 0.6911], ["O", "1a", 0.3643, 0.7252, 0.5731], ["O", "1a", 0.3949, 0.7147, 0.0731], ["O", "1a", 0.6211, 0.2756, 0.9502], ["O", "1a", 0.6263, 0.2722, 0.4177], ["O", "1a", 0.8958, 0.714, 0.3056], ["O", "1a", 0.8975, 0.7179, 0.8384]], "relaxed_in": "r²SCAN+U (U = 2.3 eV on Co and 1.7 eV on Mn)", "starting_structure": "a calculated one from the Alexandria database"}, "ground_state": {"method": "r²SCAN+U", "program": "our DFT code", "energy_above_hull_meV_per_atom": 10, "magnetic_order": "antiferromagnetic"}, "run_times": {"this_property": ["Our DFT code, r²SCAN+U single point with Bader charges (32 atoms, 168 k-points, spin-polarised): 2.8 min on 16 vCPUs (Intel Xeon)."]}}